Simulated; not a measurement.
{"formula": "Y2MgGe2", "space_group": "P4/mbm", "property": "Bader charges", "method": {"name": "r²SCAN, with Bader's analysis of the density", "program": "our DFT code", "known_error": "In our tests on over 100 crystals, our DFT code's and VASP's mean charges of an element differed by 0.01 e in the median, and by about 0.3 e at most, in perchlorates, where our DFT code's match a calculation with all the electrons."}, "notes": ["A Bader charge is not an oxidation state: in a salt it's usually smaller, and in an alloy it also counts how the atoms share the space.", "Our own script averages the atoms' charges, and gives any maximum of the density on a bond between two like atoms of a non-metal or metalloid to those atoms.", "Electrons between the atoms, as in an electride, count as an atom's unless the density has a maximum there."], "structure": {"cell": {"a": 7.264, "c": 4.242}, "sites": [["Y", "4g", 0.178, 0.678, 0], ["Mg", "2b", 0, 0, 0.5], ["Ge", "4h", 0.3775, 0.8775, 0.5]], "relaxed_in": "r²SCAN", "starting_structure": "a calculated one from the Materials Project"}, "values": {"mean_charges_e": {"Y": 1.53, "Mg": 0.94, "Ge": -2.0}, "mean_basin_volumes_Å3": {"Y": 17.4, "Mg": 13.2, "Ge": 32.0}}, "ground_state": {"method": "r²SCAN", "program": "our DFT code", "energy_above_hull_meV_per_atom": 0, "magnetic_order": "none"}, "run_times": {"this_property": ["Our DFT code, r²SCAN single point with Bader charges (10 atoms, 384 k-points): 16 s on 4 vCPUs (AMD EPYC)."]}}